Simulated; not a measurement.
{"pair": "Pd–Re", "atomic_numbers": [46, 75], "series": ["Short-range repulsion between Pd and another atom", "Short-range repulsion between Re and another atom"], "about": "The energy of two neutral atoms as they're pushed together, over that of the separate atoms in the same method. It sets how an ion scatters and slows in plasma etching, sputtering and implantation. Each value is that of the lowest electronic state found with the nuclei at rest. A real collision can be too fast to stay in that state, and can eject electrons, and in a solid the neighbours change the last few eV.", "method": "All-electron calculations in PySCF, spin-unrestricted, with scalar relativity (spin-free X2C), Gaussian nuclei, density fitting and no spin–orbit coupling. The basis is Dyall's uncontracted all-electron triple-zeta one, to which we added even-tempered diffuse functions, and d and f functions in its gaps. It has no counterpoise correction. Of the functionals, r²SCAN is the main one, and only ωB97M-V has a term for dispersion.", "search": "At each distance r²SCAN searched the spins and the numbers of filled σ, π, δ and φ orbitals, in the like double-zeta basis, with real orbitals and the symmetry C2v. It moved one electron at a time, tried the neighbouring distances' configurations and orbitals, and tried opposite spins on the two atoms. The other methods ranked up to twelve of its configurations within 2 eV of its lowest, in that basis. Its own lowest few and each of theirs were then run in the triple-zeta basis, where each method gives its lowest. They all start from r²SCAN's orbitals, so they can miss a state that it puts higher or lacks, as where Hartree–Fock would part the two spins further, or slide into another of the same symmetry. No solution's stability was tested, so one may be a saddle point, and too high. For each free atom, up to eight within 2 eV were run in every method. A d-block atom was also run from every high-spin filling of its s and d orbitals, and of their hybrids. Under about 100 eV, Hartree–Fock then made a like search of its own for the pair, and gives the lower of its two results. MP2 and CCSD(T) weren't run on that search's states.", "correlated_methods": "CCSD(T) is unrestricted MP2 in the triple-zeta basis, plus the difference between CCSD(T) and MP2 in the double-zeta one, without its highest empty orbitals. For the pair it's the lowest over the configurations that are lowest in r²SCAN, ωB97M-V or MP2. A run with an amplitude over 0.6 has broken down, and isn't counted, for the pair or for an atom. CCSD(T) also needs the same Hartree–Fock determinant in both bases. So under 100 eV it isn't given where a jump in the difference between their MP2 correlation energies suggests otherwise, as at about 0.2% of points. MP2 and CCSD(T) correlate the outer 17 of the 121 electrons, and are given only at distances where a gap still lies between those and the rest. In MP2 tests of four heavy pairs that freeze shallow shells, that raised the repulsion by up to 4% at 20 to 110 eV, and by up to 16% at a few eV.", "formulas": "ZBL, Kr–C and Molière aren't calculations of this pair. They're the general screened Coulomb formulas that simulators of sputtering and implantation use, with the last two on Firsov's screening length, as in SDTrimSP's manual (Mutzke et al., report IPP 2019-02).", "numerical_checks": "A sample of 89 pairs was searched again, about twice as widely. Atoms with open d shells are the hardest to search, and there is one such atom in 39 of those pairs, and two in 14. Of the sample's 1845 distances, the second search was over 0.05 eV lower at 5 (at worst by 0.08 eV, for Mg–La at 2.2 Å, or 4% of its energy of 2.11 eV), and the first at 4 (at worst by 0.12 eV, for Br–Zr at 2 Å, or 7.1% of its energy of -1.67 eV). At 24 test geometries of 12 pairs, a much finer grid, exact integrals on the same density, and dropping fewer nearly dependent functions each moved r²SCAN's repulsion by at most 0.004 eV, and at most 0.7%.", "lab_check": "This sort of pair hasn't been checked against measurements, which we have only for pairs of noble gases. Pairs of noble gases missed our check against 26 curves of 14 pairs, which were fitted to the scattering of fast beams between 1954 and 1974, and mostly come from one review (Leonas, Sov. Phys. Usp. 15, 266 (1973)). At the middles of those curves, from 0.4 to 78 eV, r²SCAN's closest approach is off by a mean 5.4% (the mark was 5%, the signed mean is +3.7% and the worst 13%), CCSD(T)'s by 5.4% and the ZBL formula's by 9.7%. In its changes between pairs, of a mean 0.61 Å, r²SCAN is off by 21% (the mark was a third), with the right sign in 219 of the 222 over 0.1 Å.", "doubts": ["All the methods lack spin–orbit coupling, which is strong in Re. In rough tests of six pairs with W, Pt, Pb or Bi (smeared r²SCAN without spin, in the double-zeta basis), it raised the repulsion by 8 to 48% at 2 to 5 eV, and moved it by up to 5% near 35 eV, and by at most 0.6% over 200 eV. So the last few eV are probably too low, and the free atom's spin needn't be the real one's.", "Some of these results are doubtful; see the notes after them."], "free_atoms_in_r²SCAN": {"Pd": {"spin": 0, "highest_filled_level_eV": -4.03, "spin_in_other_methods": {"Hartree–Fock": 2}}, "Re": {"spin": 5, "highest_filled_level_eV": -4.91}}, "energies_eV": [{"distance_Å": 0.4, "r²SCAN": 7758.8, "LDA": 7738.9, "PBE0": 7754.2, "ωB97M-V": 7759.3, "Hartree–Fock": 7766.7, "MP2": 7765.4, "CCSD(T)": 7765.3, "ZBL": 8485.1, "Kr–C": 7464.8, "Molière": 8997.9}, {"distance_Å": 0.45, "r²SCAN": 5363.9, "LDA": 5348.7, "PBE0": 5360.4, "ωB97M-V": 5364.5, "Hartree–Fock": 5368.5, "ZBL": 5985.7, "Kr–C": 5203.7, "Molière": 6518.9}, {"distance_Å": 0.5, "r²SCAN": 3793.1, "LDA": 3780.9, "PBE0": 3790.9, "ωB97M-V": 3794.3, "Hartree–Fock": 3797.5, "ZBL": 4319.6, "Kr–C": 3709.6, "Molière": 4794.7}, {"distance_Å": 0.6, "r²SCAN": 2047.4, "LDA": 2039.0, "PBE0": 2046.5, "ωB97M-V": 2049.2, "Hartree–Fock": 2051.3, "ZBL": 2371.3, "Kr–C": 1987.9, "Molière": 2678.5}, {"distance_Å": 0.7, "r²SCAN": 1170.7, "LDA": 1164.3, "PBE0": 1170.5, "ωB97M-V": 1172.9, "Hartree–Fock": 1175.3, "ZBL": 1372.4, "Kr–C": 1123.4, "Molière": 1542.1}, {"distance_Å": 0.8, "r²SCAN": 680.7, "LDA": 675.6, "PBE0": 680.7, "ωB97M-V": 682.6, "Hartree–Fock": 685.0, "ZBL": 826.2, "Kr–C": 659.3, "Molière": 906.9}, {"distance_Å": 0.9, "r²SCAN": 401.8, "LDA": 398.2, "PBE0": 402.1, "ωB97M-V": 403.7, "Hartree–Fock": 405.7, "ZBL": 513.4, "Kr–C": 397.6, "Molière": 541.9}, {"distance_Å": 1.0, "r²SCAN": 242.0, "LDA": 239.1, "PBE0": 242.4, "ωB97M-V": 243.8, "Hartree–Fock": 245.9, "MP2": 245.0, "CCSD(T)": 245.2, "ZBL": 327.6, "Kr–C": 244.5, "Molière": 327.9}, {"distance_Å": 1.1, "r²SCAN": 148.0, "LDA": 145.3, "PBE0": 148.4, "ωB97M-V": 149.6, "Hartree–Fock": 151.7, "MP2": 150.3, "CCSD(T)": 150.7, "ZBL": 214.0, "Kr–C": 152.6, "Molière": 200.4}, {"distance_Å": 1.2, "r²SCAN": 90.73, "LDA": 88.02, "PBE0": 91.03, "ωB97M-V": 92.06, "Hartree–Fock": 95.13, "MP2": 92.37, "CCSD(T)": 92.82, "ZBL": 142.7, "Kr–C": 96.36, "Molière": 123.5}, {"distance_Å": 1.3, "r²SCAN": 55.42, "LDA": 52.83, "PBE0": 55.79, "ωB97M-V": 56.74, "Hartree–Fock": 60.2, "MP2": 56.49, "CCSD(T)": 57.17, "ZBL": 97.0, "Kr–C": 61.38, "Molière": 76.63}, {"distance_Å": 1.4, "r²SCAN": 33.66, "LDA": 31.17, "PBE0": 34.11, "ωB97M-V": 35.01, "Hartree–Fock": 38.79, "MP2": 34.31, "CCSD(T)": 35.15, "ZBL": 67.09, "Kr–C": 39.37, "Molière": 47.84}, {"distance_Å": 1.5, "r²SCAN": 20.33, "LDA": 17.93, "PBE0": 20.85, "ωB97M-V": 21.71, "Hartree–Fock": 25.72, "MP2": 20.73, "CCSD(T)": 21.62, "ZBL": 47.13, "Kr–C": 25.4, "Molière": 30.01}, {"distance_Å": 1.6, "r²SCAN": 11.93, "LDA": 9.913, "PBE0": 12.81, "ωB97M-V": 13.65, "Hartree–Fock": 17.18, "MP2": 12.51, "CCSD(T)": 13.36, "ZBL": 33.57, "Kr–C": 16.47, "Molière": 18.92}, {"distance_Å": 1.8, "r²SCAN": 2.54, "LDA": 1.323, "PBE0": 3.57, "ωB97M-V": 4.618, "Hartree–Fock": 7.441, "MP2": 3.79, "CCSD(T)": 4.059, "ZBL": 17.66, "Kr–C": 7.008, "Molière": 7.6}, {"distance_Å": 2.0, "r²SCAN": -1.161, "LDA": -2.172, "PBE0": -0.272, "ωB97M-V": 0.625, "Hartree–Fock": 2.692, "MP2": 0.244, "CCSD(T)": 0.267, "ZBL": 9.652, "Kr–C": 3.021, "Molière": 3.091}, {"distance_Å": 2.2, "r²SCAN": -2.408, "LDA": -3.219, "PBE0": -1.654, "ωB97M-V": -0.907, "Hartree–Fock": 0.665, "MP2": -1.214, "CCSD(T)": -1.228, "ZBL": 5.431, "Kr–C": 1.315, "Molière": 1.27}], "closest_approach": {"about": "The turning point of a head-on collision with that energy in the centre-of-mass frame, by interpolating each method's energies.", "values": [{"energy_eV": 1, "distance_Å": {"r²SCAN": 1.861, "LDA": 1.813, "PBE0": 1.91, "ωB97M-V": 1.971, "Hartree–Fock": 2.147, "MP2": 1.94, "CCSD(T)": 1.944, "ZBL": 2.829, "Kr–C": 2.266, "Molière": 2.254}, "formulas'_errors_in_%_of_r²SCAN's_distance": {"ZBL": 52.0, "Kr–C": 21.8, "Molière": 21.1}, "of_the_methods_but_Hartree–Fock": {"spread_in_%_of_r²SCAN's_distance": 8.5, "against_ZBL": "all stop the atoms closer together"}}, {"energy_eV": 3, "distance_Å": {"r²SCAN": 1.784, "LDA": 1.744, "PBE0": 1.821, "ωB97M-V": 1.861, "Hartree–Fock": 1.981, "MP2": 1.832, "CCSD(T)": 1.84, "ZBL": 2.415, "Kr–C": 2.002, "Molière": 2.007}, "formulas'_errors_in_%_of_r²SCAN's_distance": {"ZBL": 35.3, "Kr–C": 12.2, "Molière": 12.5}, "of_the_methods_but_Hartree–Fock": {"spread_in_%_of_r²SCAN's_distance": 6.6, "against_ZBL": "all stop the atoms closer together"}}, {"energy_eV": 10, "distance_Å": {"r²SCAN": 1.629, "LDA": 1.599, "PBE0": 1.645, "ωB97M-V": 1.663, "Hartree–Fock": 1.732, "MP2": 1.642, "CCSD(T)": 1.654, "ZBL": 1.988, "Kr–C": 1.716, "Molière": 1.739}, "formulas'_errors_in_%_of_r²SCAN's_distance": {"ZBL": 22.0, "Kr–C": 5.3, "Molière": 6.8}, "of_the_methods_but_Hartree–Fock": {"spread_in_%_of_r²SCAN's_distance": 3.9, "against_ZBL": "all stop the atoms closer together"}}, {"energy_eV": 30, "distance_Å": {"r²SCAN": 1.423, "LDA": 1.407, "PBE0": 1.426, "ωB97M-V": 1.432, "Hartree–Fock": 1.462, "MP2": 1.427, "CCSD(T)": 1.433, "ZBL": 1.634, "Kr–C": 1.462, "Molière": 1.5}, "formulas'_errors_in_%_of_r²SCAN's_distance": {"ZBL": 14.8, "Kr–C": 2.7, "Molière": 5.4}, "of_the_methods_but_Hartree–Fock": {"spread_in_%_of_r²SCAN's_distance": 1.8, "against_ZBL": "all stop the atoms closer together"}}, {"energy_eV": 100, "distance_Å": {"r²SCAN": 1.18, "LDA": 1.175, "PBE0": 1.181, "ωB97M-V": 1.183, "Hartree–Fock": 1.189, "MP2": 1.184, "CCSD(T)": 1.185, "ZBL": 1.292, "Kr–C": 1.192, "Molière": 1.244}, "formulas'_errors_in_%_of_r²SCAN's_distance": {"ZBL": 9.5, "Kr–C": 1.0, "Molière": 5.4}, "of_the_methods_but_Hartree–Fock": {"spread_in_%_of_r²SCAN's_distance": 0.8, "against_ZBL": "all stop the atoms closer together"}}, {"energy_eV": 300, "distance_Å": {"r²SCAN": 0.957, "LDA": 0.955, "PBE0": 0.957, "ωB97M-V": 0.958, "Hartree–Fock": 0.96, "ZBL": 1.02, "Kr–C": 0.958, "Molière": 1.018}, "formulas'_errors_in_%_of_r²SCAN's_distance": {"ZBL": 6.6, "Kr–C": 0.0, "Molière": 6.3}, "of_the_methods_but_Hartree–Fock": {"spread_in_%_of_r²SCAN's_distance": 0.3, "against_ZBL": "all stop the atoms closer together"}}, {"energy_eV": 1000, "distance_Å": {"r²SCAN": 0.729, "LDA": 0.728, "PBE0": 0.729, "ωB97M-V": 0.729, "Hartree–Fock": 0.73, "ZBL": 0.762, "Kr–C": 0.721, "Molière": 0.781}, "formulas'_errors_in_%_of_r²SCAN's_distance": {"ZBL": 4.5, "Kr–C": -1.0, "Molière": 7.2}, "of_the_methods_but_Hartree–Fock": {"spread_in_%_of_r²SCAN's_distance": 0.2, "against_ZBL": "all stop the atoms closer together"}}, {"energy_eV": 3000, "distance_Å": {"r²SCAN": 0.536, "LDA": 0.536, "PBE0": 0.536, "ωB97M-V": 0.537, "Hartree–Fock": 0.537, "ZBL": 0.56, "Kr–C": 0.533, "Molière": 0.58}, "formulas'_errors_in_%_of_r²SCAN's_distance": {"ZBL": 4.3, "Kr–C": -0.7, "Molière": 8.1}, "of_the_methods_but_Hartree–Fock": {"spread_in_%_of_r²SCAN's_distance": 0.1, "against_ZBL": "all stop the atoms closer together"}}]}, "momentum_transfer_cross_section": {"about": "The classical scattering integral of 1 − cos θ over the impact area, at that energy in the centre-of-mass frame, by our own quadrature. A calculated curve counts only where it's positive, so the pair's attraction is left out. The nuclear stopping is the energy that the moving atom loses to one at rest, integrated over the impact area, and so is that area times half its loss in a head-on collision. It's for the elements' mean masses, and leaves out electronic stopping.", "values": [{"energy_eV": 100, "area_Å²": {"r²SCAN": 4.94, "LDA": 4.88, "PBE0": 4.94, "ωB97M-V": 4.95, "MP2": 4.95, "CCSD(T)": 4.97, "ZBL": 6.02, "Kr–C": 5.04, "Molière": 5.42}, "formulas'_errors_in_%_of_r²SCAN's_area": {"ZBL": 21.9, "Kr–C": 2.1, "Molière": 9.8}, "nuclear_stopping": {"Pd on Re": {"energy_in_the_laboratory_eV": 157, "eV_Å²": {"r²SCAN": 359.0, "ZBL": 438.0}}, "Re on Pd": {"energy_in_the_laboratory_eV": 275, "eV_Å²": {"r²SCAN": 629.0, "ZBL": 766.0}}}}, {"energy_eV": 300, "area_Å²": {"r²SCAN": 3.33, "LDA": 3.31, "PBE0": 3.33, "ωB97M-V": 3.33, "ZBL": 3.82, "Kr–C": 3.34, "Molière": 3.72}, "formulas'_errors_in_%_of_r²SCAN's_area": {"ZBL": 14.8, "Kr–C": 0.3, "Molière": 11.7}, "nuclear_stopping": {"Pd on Re": {"energy_in_the_laboratory_eV": 471, "eV_Å²": {"r²SCAN": 726.0, "ZBL": 833.0}}, "Re on Pd": {"energy_in_the_laboratory_eV": 825, "eV_Å²": {"r²SCAN": 1270.0, "ZBL": 1460.0}}}}, {"energy_eV": 1000, "area_Å²": {"r²SCAN": 1.99, "LDA": 1.98, "PBE0": 1.99, "ωB97M-V": 1.99, "ZBL": 2.19, "Kr–C": 1.96, "Molière": 2.27}, "formulas'_errors_in_%_of_r²SCAN's_area": {"ZBL": 10.0, "Kr–C": -1.5, "Molière": 14.1}, "nuclear_stopping": {"Pd on Re": {"energy_in_the_laboratory_eV": 1572, "eV_Å²": {"r²SCAN": 1450.0, "ZBL": 1590.0}}, "Re on Pd": {"energy_in_the_laboratory_eV": 2750, "eV_Å²": {"r²SCAN": 2530.0, "ZBL": 2790.0}}}}, {"energy_eV": 3000, "area_Å²": {"r²SCAN": 1.13, "LDA": 1.13, "PBE0": 1.13, "ωB97M-V": 1.13, "ZBL": 1.23, "Kr–C": 1.11, "Molière": 1.31}, "formulas'_errors_in_%_of_r²SCAN's_area": {"ZBL": 8.5, "Kr–C": -1.9, "Molière": 16.3}, "nuclear_stopping": {"Pd on Re": {"energy_in_the_laboratory_eV": 4715, "eV_Å²": {"r²SCAN": 2460.0, "ZBL": 2670.0}}, "Re on Pd": {"energy_in_the_laboratory_eV": 8249, "eV_Å²": {"r²SCAN": 4310.0, "ZBL": 4680.0}}}}]}, "electronic_states": {"about": "In r²SCAN. The screening is the energy as a share of the bare nuclei's repulsion. The spin is the excess of electrons with one spin over those with the other, or 2S. Where S² is well over S(S + 1), the determinant mixes several spin states, and its spin needn't be the true ground state's. Other methods' spins are given where their lowest configuration's differs. A dipole is positive if the second atom's end is. The next configuration's energy is over the lowest's, and is given only where one that was run lies within 1 eV. It has to differ in its numbers of σ, π, δ or φ electrons, or of doubly filled orbitals.", "values": [{"distance_Å": 0.4, "screening": 0.0625, "electrons": "42 σ, 50 π, 24 δ, 5 φ", "spin": 1, "S²": 2.1, "highest_filled_level_eV": -4.37, "dipole_D": -1.46, "spin_in_other_methods": {"PBE0": 3, "ωB97M-V": 3, "Hartree–Fock": 3, "MP2": 3, "CCSD(T)": 3}, "next_configuration_eV": 0.29, "starts_tried": 19}, {"distance_Å": 0.45, "screening": 0.0486, "electrons": "43 σ, 50 π, 24 δ, 4 φ", "spin": 3, "S²": 3.76, "highest_filled_level_eV": -4.0, "dipole_D": 0.78, "next_configuration_eV": 0.66, "starts_tried": 19}, {"distance_Å": 0.5, "screening": 0.0382, "electrons": "43 σ, 50 π, 24 δ, 4 φ", "spin": 3, "S²": 3.76, "highest_filled_level_eV": -3.69, "dipole_D": 0.76, "next_configuration_eV": 0.61, "starts_tried": 20}, {"distance_Å": 0.6, "screening": 0.0247, "electrons": "44 σ, 50 π, 23 δ, 4 φ", "spin": 5, "S²": 8.75, "highest_filled_level_eV": -4.68, "dipole_D": 0.21, "next_configuration_eV": 0.86, "starts_tried": 24}, {"distance_Å": 0.7, "screening": 0.0165, "electrons": "44 σ, 50 π, 23 δ, 4 φ", "spin": 5, "S²": 8.75, "highest_filled_level_eV": -4.09, "dipole_D": -0.51, "spin_in_other_methods": {"LDA": 3}, "next_configuration_eV": 0.13, "starts_tried": 32}, {"distance_Å": 0.8, "screening": 0.011, "electrons": "44 σ, 50 π, 23 δ, 4 φ", "spin": 3, "S²": 3.88, "highest_filled_level_eV": -4.01, "dipole_D": 1.69, "spin_in_other_methods": {"ωB97M-V": 5, "Hartree–Fock": 5}, "next_configuration_eV": 0.16, "starts_tried": 26}, {"distance_Å": 0.9, "screening": 0.00728, "electrons": "44 σ, 50 π, 23 δ, 4 φ", "spin": 3, "S²": 3.81, "highest_filled_level_eV": -4.18, "dipole_D": 1.75, "spin_in_other_methods": {"Hartree–Fock": 5}, "next_configuration_eV": 0.24, "starts_tried": 29}, {"distance_Å": 1.0, "screening": 0.00487, "electrons": "44 σ, 50 π, 23 δ, 4 φ", "spin": 3, "S²": 3.79, "highest_filled_level_eV": -4.53, "dipole_D": 1.73, "spin_in_other_methods": {"Hartree–Fock": 5}, "next_configuration_eV": 0.26, "starts_tried": 29}, {"distance_Å": 1.1, "screening": 0.00328, "electrons": "44 σ, 49 π, 24 δ, 4 φ", "spin": 1, "S²": 1.45, "highest_filled_level_eV": -4.11, "dipole_D": 1.02, "spin_in_other_methods": {"PBE0": 3, "ωB97M-V": 3, "MP2": 3, "CCSD(T)": 3}, "next_configuration_eV": 0.0, "starts_tried": 22}, {"distance_Å": 1.2, "screening": 0.00219, "electrons": "45 σ, 48 π, 24 δ, 4 φ", "spin": 1, "S²": 0.76, "highest_filled_level_eV": -3.63, "dipole_D": -0.24, "next_configuration_eV": 0.21, "starts_tried": 18}, {"distance_Å": 1.3, "screening": 0.00145, "electrons": "45 σ, 48 π, 24 δ, 4 φ", "spin": 1, "S²": 0.76, "highest_filled_level_eV": -3.73, "dipole_D": -0.32, "next_configuration_eV": 0.51, "starts_tried": 15}, {"distance_Å": 1.4, "screening": 0.000949, "electrons": "45 σ, 48 π, 24 δ, 4 φ", "spin": 1, "S²": 0.76, "highest_filled_level_eV": -3.78, "dipole_D": -0.36, "next_configuration_eV": 0.57, "starts_tried": 15}, {"distance_Å": 1.5, "screening": 0.000614, "electrons": "45 σ, 48 π, 24 δ, 4 φ", "spin": 1, "S²": 0.76, "highest_filled_level_eV": -3.81, "dipole_D": -0.29, "next_configuration_eV": 0.22, "starts_tried": 18}, {"distance_Å": 1.6, "screening": 0.000384, "electrons": "45 σ, 49 π, 23 δ, 4 φ", "spin": 3, "S²": 3.77, "highest_filled_level_eV": -4.01, "dipole_D": 0.71, "spin_in_other_methods": {"LDA": 1, "PBE0": 1, "ωB97M-V": 1, "Hartree–Fock": 5, "MP2": 1, "CCSD(T)": 1}, "next_configuration_eV": 0.13, "starts_tried": 20}, {"distance_Å": 1.8, "screening": 9.2e-05, "electrons": "45 σ, 50 π, 22 δ, 4 φ", "spin": 5, "S²": 8.79, "highest_filled_level_eV": -4.48, "dipole_D": 0.89, "next_configuration_eV": 0.74, "starts_tried": 17}, {"distance_Å": 2.0, "screening": -4.68e-05, "electrons": "45 σ, 50 π, 22 δ, 4 φ", "spin": 5, "S²": 8.8, "highest_filled_level_eV": -4.43, "dipole_D": 0.45, "starts_tried": 18}, {"distance_Å": 2.2, "screening": -0.000107, "electrons": "45 σ, 50 π, 22 δ, 4 φ", "spin": 5, "S²": 8.84, "highest_filled_level_eV": -4.47, "dipole_D": 0.17, "starts_tried": 17}]}, "convergence_with_the_basis": [{"distance_Å": 0.5, "r²SCAN_eV": {"double_zeta": 3827.4, "triple_zeta": 3793.1, "quadruple_zeta": 3784.2}, "triple_over_quadruple_in_%": 0.2}, {"distance_Å": 1.0, "r²SCAN_eV": {"double_zeta": 247.5, "triple_zeta": 242.0, "quadruple_zeta": 240.0}, "triple_over_quadruple_in_%": 0.8}, {"distance_Å": 1.4, "r²SCAN_eV": {"double_zeta": 34.77, "triple_zeta": 33.66, "quadruple_zeta": 33.32}, "triple_over_quadruple_in_%": 1.0}, {"distance_Å": 1.8, "r²SCAN_eV": {"double_zeta": 2.756, "triple_zeta": 2.54, "quadruple_zeta": 2.489}, "triple_over_quadruple_in_%": 2.1}], "against_VASP": {"about": "How close VASP's PAW files can come. These are other runs than those above: r²SCAN without spin and with Fermi smearing of 0.3 eV, for the pair and its atoms, so that both codes treat spin and occupations alike. The values are free energies. VASP had its PBE-made files, a cubic box of 11 Å and the stated cutoff. Its error is against PySCF with all electrons, and includes those of its frozen cores, its overlapping spheres, its cutoff and its box, and that of PySCF's basis. The box's reached 3.5% in tests with Cs, at 3 eV. VASP's error is given as a percentage only where the all-electron repulsion is over 3 eV. A null is a run that didn't converge or finish, as VASP's may not where its spheres overlap far.", "values": [{"distance_Å": 1.1, "all_electrons_eV": 144.8, "VASP_eV": {"Pd and Re at 400 eV": 48.88, "Pd_pv and Re_pv at 400 eV": 165.5, "Pd_sv_GW and Re_sv_GW at 900 eV": 160.1}, "error_in_%": {"Pd and Re at 400 eV": -66.2, "Pd_pv and Re_pv at 400 eV": 14.3, "Pd_sv_GW and Re_sv_GW at 900 eV": 10.6}}, {"distance_Å": 1.2, "all_electrons_eV": 87.54, "VASP_eV": {"Pd and Re at 400 eV": 29.49, "Pd_pv and Re_pv at 400 eV": 103.4, "Pd_sv_GW and Re_sv_GW at 900 eV": 95.83}, "error_in_%": {"Pd and Re at 400 eV": -66.3, "Pd_pv and Re_pv at 400 eV": 18.2, "Pd_sv_GW and Re_sv_GW at 900 eV": 9.5}}, {"distance_Å": 1.3, "all_electrons_eV": 52.33, "VASP_eV": {"Pd and Re at 400 eV": 18.34, "Pd_pv and Re_pv at 400 eV": 63.37, "Pd_sv_GW and Re_sv_GW at 900 eV": 56.21}, "error_in_%": {"Pd and Re at 400 eV": -65.0, "Pd_pv and Re_pv at 400 eV": 21.1, "Pd_sv_GW and Re_sv_GW at 900 eV": 7.4}}, {"distance_Å": 1.4, "all_electrons_eV": 30.61, "VASP_eV": {"Pd and Re at 400 eV": 12.07, "Pd_pv and Re_pv at 400 eV": 37.8, "Pd_sv_GW and Re_sv_GW at 900 eV": 32.23}, "error_in_%": {"Pd and Re at 400 eV": -60.6, "Pd_pv and Re_pv at 400 eV": 23.5, "Pd_sv_GW and Re_sv_GW at 900 eV": 5.3}}, {"distance_Å": 1.5, "all_electrons_eV": 17.24, "VASP_eV": {"Pd and Re at 400 eV": 7.925, "Pd_pv and Re_pv at 400 eV": 21.69, "Pd_sv_GW and Re_sv_GW at 900 eV": 17.89}, "error_in_%": {"Pd and Re at 400 eV": -54.0, "Pd_pv and Re_pv at 400 eV": 25.8, "Pd_sv_GW and Re_sv_GW at 900 eV": 3.7}}, {"distance_Å": 1.6, "all_electrons_eV": 8.989, "VASP_eV": {"Pd and Re at 400 eV": 4.493, "Pd_pv and Re_pv at 400 eV": 11.62, "Pd_sv_GW and Re_sv_GW at 900 eV": 9.271}, "error_in_%": {"Pd and Re at 400 eV": -50.0, "Pd_pv and Re_pv at 400 eV": 29.3, "Pd_sv_GW and Re_sv_GW at 900 eV": 3.1}}, {"distance_Å": 1.8, "all_electrons_eV": 0.643, "VASP_eV": {"Pd and Re at 400 eV": -0.455, "Pd_pv and Re_pv at 400 eV": 1.468, "Pd_sv_GW and Re_sv_GW at 900 eV": 0.711}}, {"distance_Å": 2.0, "all_electrons_eV": -2.495, "VASP_eV": {"Pd and Re at 400 eV": -2.793, "Pd_pv and Re_pv at 400 eV": -2.264, "Pd_sv_GW and Re_sv_GW at 900 eV": -2.484}}, {"distance_Å": 2.2, "all_electrons_eV": -3.389, "VASP_eV": {"Pd and Re at 400 eV": -3.483, "Pd_pv and Re_pv at 400 eV": -3.332, "Pd_sv_GW and Re_sv_GW at 900 eV": -3.388}}, {"distance_Å": 2.4, "all_electrons_eV": -3.309, "VASP_eV": {"Pd and Re at 400 eV": -3.356, "Pd_pv and Re_pv at 400 eV": -3.293, "Pd_sv_GW and Re_sv_GW at 900 eV": -3.305}}]}, "notes_on_the_results": {"doubts": ["At 1.8, 2 Å a coupled-cluster amplitude is over 0.25, so one determinant describes the pair poorly, and MP2 and CCSD(T) are less sure there."]}, "run_times": ["a free atom's levels in PySCF, in r²SCAN and then Hartree–Fock, to choose its frozen core, 2 runs (1 atoms): 4 to 19 s each on 16 vCPUs (AMD EPYC).", "all-electron runs of a free atom in PySCF: a search of its configurations in r²SCAN, and then LDA, PBE0, ωB97M-V, Hartree–Fock, MP2 and CCSD(T), 2 runs (1 atoms): 70 to 161 s each on 16 vCPUs (AMD EPYC).", "all-electron runs of the pair at each distance in PySCF: a search of its configurations in r²SCAN, and then LDA, PBE0, ωB97M-V, Hartree–Fock, MP2 and CCSD(T) (2 atoms): 9,141 s on 32 vCPUs (AMD EPYC).", "a search of the pair's configurations, in all-electron Hartree–Fock in PySCF (2 atoms): 2,157 s on 32 vCPUs (AMD EPYC).", "all-electron runs of a free atom in PySCF, from each high-spin filling of its s and d orbitals: r²SCAN, LDA, PBE0, ωB97M-V, Hartree–Fock, MP2 and CCSD(T), 2 runs (1 atoms): 49 to 150 s each on 16 vCPUs (AMD EPYC).", "all-electron r²SCAN single points without spin in PySCF, of the pair and its atoms (2 atoms): 494 s on 16 vCPUs (AMD EPYC)."]}